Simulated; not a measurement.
{"formula": "CaZn12", "space_group": "I4/mmm", "property": "optical response and colour of a metal", "method": {"name": "r²SCAN", "program": "dft", "known_error": "In our tests on 21 metals, its reflectance near 633 nm missed the measured one by 4 percentage points in the median, but by 19 to 28 in copper, TiN and AuAl₂, and in an earlier test by 38 in VN."}, "notes": ["The spectrum is that of independent particles, without local fields or spin–orbit coupling. The free electrons' damping isn't calculated, but taken as 0.1 eV. The transitions between bands are smeared by 0.1 eV, and their lifetimes, which would smooth peaks and dips, are left out.", "A reflectance is a flat surface's at normal incidence, and the colour is that of its mirror reflection in daylight. They and ε are means over polarisations. The film is free-standing and has that mean ε, and the sunlight is AM1.5G. The sphere is far smaller than the wavelength, and a value for a range is a mean over photon energy. The dip is the lowest clear local minimum from 390 to 750 nm, and its place is only rough.", "The lowest plasmon is taken as the first energy at which ε₁ rises through zero with an ε₂ under 2, or under 5 if that zero is sharp. The strongest peak of energy loss can lie far higher. Over 8 eV ε₁ often grazes zero, so the plasmon can be many eV wide, and another zero could have counted. Its energy hasn't been tested against measurement."], "values": {"unscreened_plasma_energy_of_free_electrons_eV": 6.17, "least_unscreened_plasma_energy_over_polarisations_eV": 5.38, "polarisation_of_plasmon_and_onset": "along c", "lowest_plasmon_eV": 11.65, "interband_onset_eV": null, "reflectance_percent": {"450 nm": 75, "550 nm": 74, "633 nm": 72, "650 nm": 72}, "permittivity_at_633_nm": {"ε1": -18, "ε2": 35}, "dip_in_reflectance": {"wavelength_nm": 710, "reflectance_percent": 70}, "interband_ε2": {"0.5 eV": 111, "0.75 eV": 75, "1 eV": 51, "1.25 eV": 36, "1.5 eV": 37, "2 eV": 34, "3 eV": 13, "5 eV": 3.5}, "plasmonic_quality_−ε1/ε2_at_633_nm": 0.5, "colour_CIELAB": {"L*": 89, "a*": -1, "b*": -1, "C*": 1}, "sunlight_absorbed_by_an_opaque_piece_percent": 24, "daylight_through_a_10_nm_film_percent": 12, "width_of_hyperbolic_range_eV": 0.0, "absorption_of_a_small_sphere_in_water_um2_per_um3": {"400 to 700 nm": 8.3, "700 to 1350 nm": 2.9}, "mean_interband_ε2_from_800_to_2500_nm": 57}, "structure": {"cell": {"a": 8.84, "c": 5.106}, "sites": [["Ca", "2a", 0, 0, 0], ["Zn", "8f", 0.25, 0.25, 0.25], ["Zn", "8i", 0.355, 0, 0], ["Zn", "8j", 0.2786, 0.5, 0]], "relaxed_in": "r²SCAN", "starting_structure": "a calculated one, made by putting other elements into a structure from the Materials Project or the Crystallography Open Database and relaxing it with the learned potential PET-OMat"}, "ground_state": {"method": "r²SCAN", "program": "dft", "energy_above_hull_meV_per_atom": 46, "magnetic_order": "none"}, "notes_on_the_results": {"notes": ["The free electrons' plasma energy is 6.17 eV (5.4 across c and 7.5 along c). The plasmon is given for light polarised along c, where the crystal conducts best. With the transitions between bands, the lowest plasmon lies at 11.65 eV, where that polarisation's ε₁ rises through zero and ε₂, with the free electrons' part, is 0.70.", "For light polarised along c, the ε₂ of the transitions between bands is already over 1 at 0.3 eV, the lowest energy that is looked at, so no onset is given. A clear window, in which it stays under 1 just above the plasmon, is looked for only where the plasmon lies under 5 eV.", "The absorption of a small sphere of it in water has no strong, clear peak between 0.5 and 5 eV, but rises to 90 μm² per μm³ by 5 eV. The sphere's plasmon needs ε₁ near −3.5 and a small ε₂."]}, "run_times": {"this_property": ["r²SCAN single point with independent-particle optics (13 atoms, 320 k-points, 80-point k-mesh for the optics, 146 bands, k·p interpolation between the k-points): 72 s on 4 vCPUs (AMD EPYC)."]}}